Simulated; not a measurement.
{"film": "ZrAl3", "face": "D0₂₃-ZrAl₃(110)", "precursor": "Zr(N(CH3)2)4", "co_reactants": ["AlH3(N(CH3)3)"], "about": "A calculated cycle of thermal atomic layer deposition (ALD), in growth on one face of the film itself, so it says nothing of nucleation on another material. Its values are calculated, and use a measurement only where they say so. The precursor and the process may never have been tried, and volatility wasn't calculated. * marks an adsorbed species, (g) a gas and (s) a solid. Formulas show which atoms are joined, and no multiple bonds.", "caveat": "In rev-vdW-DF2's tests of this slab with Cl, CO and an adatom, a finer k-mesh than the energies' moved an energy of adsorption by up to 0.03 eV (1.9%), a wider cell (where the site was the same) by 0.01 eV (0.7%), and more held layers by 0.05 eV (3.6%), where the percentages are of those energies' mean size. The film is taken to be this form of the crystal, though it may grow in another, or be amorphous.", "series": ["Thermal ALD on D0₂₃-ZrAl₃(110) with AlH3(N(CH3)3), in which the metal's precursor changes", "Thermal ALD on D0₂₃-ZrAl₃(110) from Zr(N(CH3)2)4, in which the co-reactant changes", "Thermal ALD from Zr(N(CH3)2)4 and AlH3(N(CH3)3), in which the film or its face changes"], "conditions": "Zr(N(CH3)2)4 at 10 Pa for 2 s, then AlH3(N(CH3)3) at 100 Pa for 10 s, each followed by 5 s in vacuum.", "method": {"slab": "The slab was cut from the crystal at rev-vdW-DF2's lattice (a = 4.007, c = 17.296 Å), and is 8.6 Å thick, with its lowest 57% of atoms held and Al outermost. In rev-vdW-DF2 it had the lowest surface energy of 26 endings of 5 low-index faces that aren't polar, each in its smallest cell, at chemical potentials midway between those of the film's equilibria with its two neighbouring solids.", "dft": "Plane-wave PAW DFT in our DFT code. Each adsorbed fragment and each step was calculated alone on a slab about 11 to 14 Å wide. Learned potentials proposed poses and paths, and rev-vdW-DF2 gave the structures and the adsorbates' harmonic vibrations. r²SCAN+rVV10, optB88-vdW and RPBE are single points on those. optB88-vdW is close kin to rev-vdW-DF2, so their agreement shows little. RPBE has no dispersion, and can leave a molecule unbound on those structures, which acts as a false barrier to its landing, so its kinetics means little for bulky precursors.", "network": "The steps were listed by rule: the loss of each ligand, the scissions of small fragments, chosen transfers of H and of ligands, and the ways to volatile products. A step outside that list may be faster. A metal complex or silane that any of our cycles doses is taken only in the pose in which it lands, even where a step makes it on the face. Some have a form that is lower by 0.2 to about 2 eV, so such a step can be far too slow. A larger ligand breaks down only by the one or two routes that a rough search with the learned potential PET-MAD found easiest, and takes H in one order. That choice matters: for one Ru precursor, adding other cycles' carbon fragments cut the growth 7 to 600 times, and the precursor's own deposition thousands of times. The co-reactant by itself runs on all this cycle's steps, which depend on the precursor's ligands, so its own deposit, and whether growth counts as self-limited, can differ greatly between cycles on one face.", "rates": "Harmonic transition-state theory, on the adsorbates' own modes less a saddle's lowest, with those under 50 cm⁻¹ raised to that, and ideal gases with their full entropy. There's no tunnelling, and equivalent paths count once. Diffusion and a molecule's landing in its adsorbed state are assumed to have no barrier. An atom joins or leaves a solid, with no barrier, as a bare adatom. On a flat face a lone one usually lies well above the solid, so the last ligand may leave more easily at a real step or island. A metal atom can also do so with one of the face's O, as at a kink, and in a further run with one halogen. Either can give etching, which may or may not be real. Where DFT's layers of a compound film's own elements, or of Al or Zn, gather into islands, atoms also pass straight between those and the solids, which can speed etching as well as growth, though a step's values are a lone adatom's. Other atoms first have to leave theirs.", "simulation": "Our own mean-field rate equations, with 15 sites a nm² and nothing fitted to measurements, ran from the clean face for up to 100 cycles. Residues can go on building up for thousands, so even a growth that isn't marked as still changing may later fall, or stop. By-products never return, one with a metal, Si or B but no C or H leaves no faster than its vapour pressure in that functional allows (where it isn't also a reactant, and the calculated solids and 100 Pa of O2 can make it up; RPBE's is often many powers of ten above the others', and can give false etching), and the face keeps its structure. In a cycle, residues stay on top and block the face, and a solid that their chemical potentials favour is only noted. The precursor was also run by itself, on the steps that all its cycles on this face share, and once more with its metal's carbides, nitrides, oxides and phosphides free to grow and one atomic layer of the film within reach. Any carbon of its own can also become graphite, with no barrier, in a third such run, and in no other. In those three its own O, and its N except on a nitride, are crowded as its other fragments are. No other solid has a surface of its own, so the model can miss the growth of an oxide that ends a real window. The cycles ended sooner only where they repeated exactly, or were very slow to integrate. Any others are marked as still changing if their deposit varied by over 5% plus 0.005 atoms a nm² in the last 30, unless they swing. A swing's mean can depend on the time steps. The metal and each calculated compound of the film's two elements can grow, with no barrier to nucleation or to mixing, though a bare metal atom reaches a compound only through its pure solid, and one atomic layer of the earlier film can react in each cycle, or in the whole of a reactant's run by itself. Many windows rest on that depth. Bare foreign adatoms that are under 1e-20 a site name no solid, unless the face also holds islands of them, or bare carbon chains.", "crowding": "A fragment's binding weakens as in DFT's layers of it, or of one with the same two or more atoms other than H, and steeply beyond the densest, which a small cell can make too sharp for a large ligand. Any other, and NH3, is raised by the layer's spreading pressure times its van der Waals footprint, and if it's volatile by at most its binding. Any attraction in DFT's layers is left out, unless single atoms gather into islands. A gas with a calculated vapour pressure counts as volatile above 1e-4 Pa, a sharp switch that can itself start or stop the growth. Only this cycle's own layers lend their curves, so another cycle on this face may crowd the same fragment differently. A molecule that may lie on top of the layer takes almost no room, so one that evaporates slowly can pile up past a layer. A metal complex's saddle is raised as its reactants are, and any other by the mean of its two sides. There are no hydrogen bonds between unlike species, so NH3 and H2O are hindered too much. In 5678 of our rev-vdW-DF2 calculations of a fragment or a saddle in a layer of another, made after this rule was chosen, the mean rise was 0.52 eV, and 0.80 eV by this rule, whose mean error was 0.50 eV (77% of the rises' mean size). 40% of those layers were of O, CO, Cl or F, and 75% on pure metals. A full layer can jam, since a step's products need their whole size in it, which can give a false lack of growth. Growth can be very sensitive to those sizes: making one residue 7% smaller cut one cycle's a hundredfold, and giving fragments that differ only in H their own sizes, in place of one, moved some onsets by over 200 K, in several functionals alike. The model also assumes that H crowds only H, that bare metal atoms crowd only each other, that a co-reactant's own O, N, halogen, Si, B, Al or Zn species crowd only each other (but for O beside a halide or oxide precursor), and that all the rest crowd each other. In DFT's layers those groups do crowd each other. The assumption stands in for a real layer's defects and for reactions on top of it, so the groups' amounts can add up to more than a real face holds. One further run has a single group. Where a layer was calculated in two cells, and its lone fragment binds more strongly in the wider one than in the narrower, that gain is left out, as is any smaller repulsion. Once off its Al, the alane's amine is crowded with the precursor's residues, on its own layer's curve, but is raised by at most its binding."}, "checks_against_measurements": ["This model missed our pass mark against published processes (70% of each outcome right, and temperatures within 50 K, better than guessing their median and 75% in order). So did an earlier version, whose cases guided its changes. It ran at its own doses, on flat faces, and is fitted to no case, but wasn't built blind to any. Growth counted, self-limited or not, at any temperature that the paper tried, unless one foreign solid stayed favoured. The figures are rev-vdW-DF2's. Its new cases are too few for a pass. Of 6 processes that grew the metal, it grew it in 3, but all of those are just old cases with one more dose. In 6 that grew an oxide or a nitride, it grew no metal, but nothing else either. For 7 precursors, its temperatures of decomposition were a mean 219 K from the published ones (42% of the absolute temperature; +162 K with its sign), or 120 K (23%; +40 K) if their carbon can become graphite, against 85 K for guessing their median. Many of the published ones are only upper bounds, and one is disputed. On the old cases, which are no test of the changes, it grew the metal in 19 of the 24 that did (RPBE in 4, and rev-vdW-DF2 in 2 if every adsorbate crowds every other), and wrongly in 3 of the 11 that didn't. It was off by 78 K (16%; +58 K) in 18 lowest reported temperatures of growth, against 47 K for guessing, and by 267 K (50%; +255 K) in 8 of decomposition, or 126 K (24%; +37 K) with graphite, against 86 K. Temperatures outside 50 to 650 °C count as those ends, and without graphite 9 of the 15 precursors didn't decompose below 650 °C. Most of the processes that grew the metal burn the ligands of Ru, Rh or Ir, and none confirms the model's growth from a chloride, or of a silicide or an aluminide.", "The model also missed our pass mark on published processes for Co, Cu, Ni, Pt, W and four nitrides, with no silicide or aluminide among them. They were listed beforehand, but the model was then changed after runs on closely related cycles, and a few weren't calculated. In rev-vdW-DF2 it grew the metal in 13 of 15 that did (7 if every adsorbate crowds every other, and 4 in RPBE), though two of those were only a Cu precursor's own decomposition. The count stayed at 13 until more of nitrogen's steps were added, which made it 14, but that came after these results had been seen, so the gain is no test. It grew the metal in just 2 of 12 more that had been set aside as poorer tests. It grew a conducting nitride in 2 of 10 that did, and only from 450 °C. Of 28 that gave an oxide, another nitride or nothing, it wrongly grew the conductor in 11 (4 with that crowding), and nothing in 14. With O₂ or O₃ as the only co-reactant, all 12 processes of Co, Cu, Ni and W really gave oxides, but it gave the metal in 7. It was off by a mean 122 K (23% of the absolute temperature; +89 K with its sign) in 11 lowest reported temperatures of growth, most of all on the nitrides, against 79 K for guessing their median. In 11 temperatures of decomposition, many only bounds and none on Cu or Ni, it was off by 264 K (51%; +264 K), or 135 K (26%; +84 K) with graphite, against 66 K. Those figures count as 650 °C the 2 that didn't grow below that, and the 7 that didn't decompose (1 with graphite).", "Against the tabulated enthalpies of 26 whole reactions of 12 precursors (halides, carbonyls and RuO₄), for each molecule of precursor, the mean absolute error was 1.57 eV (47% of the mean size) in rev-vdW-DF2, 1.59 (47%) in r²SCAN+rVV10, 1.94 (57%) in optB88-vdW and 1.76 (52%) in RPBE. Every one was too far uphill in every method, so the methods' spread doesn't show this error. VASP repeated three of them in all but RPBE, and was a further 0.05 to 0.36 eV uphill (2% to 13% of the error). In rev-vdW-DF2, 93 differences between them of over 0.3 eV (5.1 on average) were 15% off, and 95% had the right sign. So rev-vdW-DF2 missed our pass mark (0.5 eV and 15%). For 3 that burn two precursors' ligands, the mean absolute error was 5.53 eV (8.9% of the mean size) in rev-vdW-DF2, 4.46 (7.1%) in r²SCAN+rVV10, 5.67 (9.1%) in optB88-vdW and 4.88 (7.8%) in RPBE. So rev-vdW-DF2 missed our pass mark (the same).", "Against 15 barriers of small molecules on Ru, Rh, Ir and NiAl, derived from measurements (three are those of functionals that match molecular beams, one of them RPBE), the mean absolute error was 0.41 eV (46% of the mean size) in rev-vdW-DF2, 0.50 (55%) in r²SCAN+rVV10, 0.35 (39%) in optB88-vdW and 0.16 (18%) in RPBE. On average rev-vdW-DF2 put the 7 from the gas 0.56 eV (77%) too low, the 5 splittings on the surface 0.29 eV (31%) too low and the 3 recombinations 0.28 eV (22%) too high. In rev-vdW-DF2, 29 differences between them of over 0.2 eV (0.87 on average) were 58% off, and 86% had the right sign. So rev-vdW-DF2 missed our pass mark (0.2 eV and 25%, with differences under 50% off and 85% right in sign). RPBE met it. Trends between faces are barely tested. No measured case had a halogen, a precursor or a large ligand, or was on Mo or a silicide.", "Against 9 binding energies of H, O and small molecules on Ru, Rh and Ir, derived from measurements, the mean absolute error was 0.33 eV (29% of the mean size) in rev-vdW-DF2, 0.49 (43%) in r²SCAN+rVV10, 0.33 (29%) in optB88-vdW and 0.29 (25%) in RPBE. In rev-vdW-DF2, all of them were too strong. RPBE's error is mostly that of NH₃ and two alkanes, which it binds too weakly or not at all. In rev-vdW-DF2, 7 differences between them of over 0.2 eV (0.61 on average) were 25% off, and 100% had the right sign. So rev-vdW-DF2 missed our pass mark (0.2 eV and 25%, with differences under 50% off and 85% right in sign). Trends between faces are barely tested. No measured case had a halogen, a precursor or a large ligand, or was on Mo or a compound."], "this_network": {"fragments": 60, "steps": {"with a saddle": 94, "with no saddle on their lowest proposed path": 1, "with an estimated top": 1}, "layers": 15}, "how_steps_are_given": "Each functional's list is the reaction energy and the barrier (electronic, in eV), and log10 of the rate constant per second at 200, 300 and 400 °C. All are for the bare face, and count from reactants that lie apart, so crowding changes them. A rate is the constant times each reactant's coverage, and a landing's is for one site at its dose's pressure. The bonds and the prefactor are rev-vdW-DF2's, and the prefactor goes with the electronic barrier at 300 °C. The lists of fastest steps rank only scissions, chosen transfers and desorption, and not additions or most other reverse steps, which may be faster.", "cycle": {"simulation": "rev-vdW-DF2's at 150 °C", "outcome": "the cycles deposit an excess of the co-reactant's metal, off the film's composition, with solid AlN favoured; the co-reactant by itself, from the clean face, goes on depositing its own metal", "its last cycle's balance for each Zr atom, to two figures, without traces but with side reactions, which an endless supply of gas can make huge": "Zr(N(CH3)2)4(g) + 430000 AlH3(N(CH3)3)(g) → ZrAl3(s) + 430000 Al(s) + 4 AlH2(N(CH3)2)(g) + 0.2 AlH3(g) + 430000 N(CH3)3(g) + 650000 H2(g)", "route": "One closed route along that cycle's net flows, for one unit of ZrAl3. Others run beside it, so its net reaction needn't be the balance.", "net": {"reaction": "Zr(N(CH3)2)4(g) + 7 AlH3(N(CH3)3)(g) → ZrAl3(s) + 4 AlH2(N(CH3)2)(g) + 7 N(CH3)3(g) + 13/2 H2(g)", "electronic energy, and free energy at 200, 300 and 400 °C with each gas at 1 bar, in eV": {"rev-vdW-DF2": [1.76, -4.37, -5.54, -6.72], "r²SCAN+rVV10": [2.32, -3.82, -4.99, -6.16], "optB88-vdW": [2.69, -3.44, -4.61, -5.79], "RPBE": [0.08, -6.06, -7.22, -8.4]}, "agreement": "The functionals agree on the sign at 300 °C, where they differ by up to 2.61 eV, or 47% of its mean size."}, "doses": [{"dose": "Zr(N(CH3)2)4", "sum": "Zr(N(CH3)2)4(g) + 4 Al* + 2 N(CH3)2* → Zr(CH3NCH2)(N(CH3)2)* + AlH(N(CH3)2)* + 3 Al(N(CH3)2)*", "steps": [{"step": "Zr(N(CH3)2)4(g) → Zr(N(CH3)2)4*", "rev-vdW-DF2": [-2.56, 0.0, 3.7, 3.7, 3.6], "r²SCAN+rVV10": [-2.82, 0.0, 3.7, 3.7, 3.6], "optB88-vdW": [-2.67, 0.0, 3.7, 3.7, 3.6], "RPBE": [-0.17, 0.0, -6.2, -6.2, -6.2]}, {"step": "Zr(N(CH3)2)4* → Zr(N(CH3)2)3* + N(CH3)2*", "rev-vdW-DF2": [-1.14, 0.17, 11.1, 11.4, 11.6], "r²SCAN+rVV10": [-1.2, 0.13, 11.5, 11.7, 11.9], "optB88-vdW": [-1.04, 0.21, 10.6, 11.0, 11.2], "RPBE": [-1.29, 0.27, 10.0, 10.5, 10.8], "bonds_at_the_saddle": "Zr–N 3.24 Å", "log10_prefactor": 12.9}, {"step": "Zr(N(CH3)2)3* → Zr(N(CH3)2)2* + N(CH3)2*", "rev-vdW-DF2": [-0.53, 0.94, 2.6, 4.4, 5.6], "r²SCAN+rVV10": [-0.56, 1.09, 1.1, 3.1, 4.5], "optB88-vdW": [-0.48, 0.92, 2.9, 4.6, 5.8], "RPBE": [-0.57, 0.95, 2.6, 4.3, 5.5], "bonds_at_the_saddle": "Zr–N 3.39 Å", "log10_prefactor": 12.6}, {"step": "Zr(N(CH3)2)2* → Zr(CH3NCH2)(N(CH3)2)* + H*", "rev-vdW-DF2": [0.0, 0.55, 8.4, 9.2, 9.7], "r²SCAN+rVV10": [0.0, 0.59, 7.9, 8.8, 9.4], "optB88-vdW": [0.04, 0.6, 7.8, 8.7, 9.3], "RPBE": [0.16, 0.62, 7.6, 8.5, 9.1], "bonds_at_the_saddle": "C–H 1.63 Å", "log10_prefactor": 14.0}, {"step": "Al* + N(CH3)2* → Al(N(CH3)2)*", "times": "4", "rev-vdW-DF2": [0.59, 1.21, 1.3, 3.4, 5.0], "r²SCAN+rVV10": [0.6, 1.36, -0.4, 2.1, 3.9], "optB88-vdW": [0.57, 1.16, 1.7, 3.8, 5.3], "RPBE": [0.58, 1.06, 2.8, 4.7, 6.1], "bonds_at_the_saddle": "Al–N 3.12 Å", "log10_prefactor": 14.1}, {"step": "Al(N(CH3)2)* + H* → AlH(N(CH3)2)*", "rev-vdW-DF2": [-0.32, 0.33, 10.1, 10.7, 11.2], "r²SCAN+rVV10": [-0.28, 0.48, 8.6, 9.4, 10.1], "optB88-vdW": [-0.37, 0.32, 10.2, 10.8, 11.3], "RPBE": [-0.27, 0.41, 9.3, 10.0, 10.6], "bonds_at_the_saddle": "Al–H 3.27 Å", "log10_prefactor": 13.6}]}, {"dose": "AlH3(N(CH3)3)", "sum": "7 AlH3(N(CH3)3)(g) + Zr(CH3NCH2)(N(CH3)2)* + AlH(N(CH3)2)* + 3 Al(N(CH3)2)* → ZrAl3(s) + 4 AlH2(N(CH3)2)(g) + 4 Al* + 7 N(CH3)3(g) + 2 N(CH3)2* + 13/2 H2(g)", "steps": [{"step": "AlH3(N(CH3)3)(g) → AlH3(N(CH3)3)*", "times": "7", "rev-vdW-DF2": [-1.72, 0.0, 4.9, 4.9, 4.9], "r²SCAN+rVV10": [-1.93, 0.0, 4.9, 4.9, 4.9], "optB88-vdW": [-1.66, 0.0, 4.9, 4.9, 4.9], "RPBE": [-0.9, 0.0, 4.9, 4.9, 4.9]}, {"step": "AlH3(N(CH3)3)* → AlH2(N(CH3)3)* + H*", "times": "7", "note": "Its top isn't a converged saddle, but is held where a learned potential's was.", "rev-vdW-DF2": [-0.1, 0.07, 12.0, 12.1, 12.2], "r²SCAN+rVV10": [-0.12, 0.08, 11.9, 12.0, 12.1], "optB88-vdW": [-0.06, 0.08, 11.9, 12.0, 12.1], "RPBE": [-0.13, 0.06, 12.1, 12.2, 12.3], "log10_prefactor": 12.7}, {"step": "AlH2(N(CH3)3)* → AlH(N(CH3)3)* + H*", "times": "7", "rev-vdW-DF2": [0.16, 0.36, 10.0, 10.7, 11.1], "r²SCAN+rVV10": [0.2, 0.43, 9.2, 10.0, 10.5], "optB88-vdW": [0.18, 0.37, 9.9, 10.5, 11.0], "RPBE": [0.14, 0.36, 10.0, 10.7, 11.1], "bonds_at_the_saddle": "Al–H 3.24 Å", "log10_prefactor": 13.8}, {"step": "AlH(N(CH3)3)* → Al(N(CH3)3)* + H*", "times": "7", "rev-vdW-DF2": [0.05, 0.37, 9.1, 9.8, 10.3], "r²SCAN+rVV10": [-0.02, 0.41, 8.6, 9.4, 9.9], "optB88-vdW": [0.08, 0.36, 9.2, 9.9, 10.4], "RPBE": [-0.07, 0.34, 9.4, 10.1, 10.5], "bonds_at_the_saddle": "Al–H 2.85 Å", "log10_prefactor": 13.0}, {"step": "Zr(CH3NCH2)(N(CH3)2)* + H* → Zr(N(CH3)2)2*", "rev-vdW-DF2": [0.0, 0.54, 7.8, 8.9, 9.7], "r²SCAN+rVV10": [0.0, 0.59, 7.3, 8.5, 9.3], "optB88-vdW": [-0.04, 0.55, 7.7, 8.8, 9.6], "RPBE": [-0.16, 0.46, 8.7, 9.6, 10.3], "bonds_at_the_saddle": "C–H 1.63 Å", "log10_prefactor": 13.7}, {"step": "Zr(N(CH3)2)2* → Zr(N(CH3)2)* + N(CH3)2*", "note": "Its lowest proposed path had no saddle. Any further barrier is the height of a pose on that path over the lowest one.", "rev-vdW-DF2": [-0.01, 2.3, 4.2, 5.6], "r²SCAN+rVV10": [0.01, 1.13, 1.2, 3.3, 4.8], "optB88-vdW": [0.0, 1.02, 2.4, 4.3, 5.7], "RPBE": [-0.36, 1.06, 2.0, 4.0, 5.4], "log10_prefactor": 13.3}, {"step": "Al(N(CH3)3)* → Al* + N(CH3)3*", "times": "7", "rev-vdW-DF2": [-0.34, 0.4, 9.4, 10.1, 10.6], "r²SCAN+rVV10": [-0.28, 0.57, 7.6, 8.6, 9.3], "optB88-vdW": [-0.35, 0.36, 9.8, 10.4, 10.8], "RPBE": [-0.18, 0.33, 10.2, 10.7, 11.1], "bonds_at_the_saddle": "Al–N 3.15 Å", "log10_prefactor": 13.6}, {"step": "N(CH3)3* → N(CH3)3(g)", "times": "7", "rev-vdW-DF2": [1.15, 1.15, 5.4, 7.3, 8.6], "r²SCAN+rVV10": [1.26, 1.26, 4.3, 6.4, 7.8], "optB88-vdW": [1.2, 1.2, 4.9, 6.9, 8.2], "RPBE": [0.39, 0.39, 13.0, 13.1, 13.1], "log10_prefactor": 17.4}, {"step": "Al(N(CH3)2)* + H* → AlH(N(CH3)2)*", "times": "3", "values": "as above"}, {"step": "AlH(N(CH3)2)* + H* → AlH2(N(CH3)2)*", "times": "4", "rev-vdW-DF2": [-0.12, 0.14, 11.7, 11.9, 12.1], "r²SCAN+rVV10": [-0.16, 0.16, 11.5, 11.8, 12.0], "optB88-vdW": [-0.16, 0.12, 11.9, 12.1, 12.3], "RPBE": [-0.11, 0.16, 11.5, 11.8, 12.0], "bonds_at_the_saddle": "Al–H 3.27 Å", "log10_prefactor": 13.2}, {"step": "AlH2(N(CH3)2)* → AlH2(N(CH3)2)(g)", "times": "4", "rev-vdW-DF2": [2.51, 2.51, -8.1, -3.5, -0.4], "r²SCAN+rVV10": [2.76, 2.76, -10.7, -5.7, -2.3], "optB88-vdW": [2.48, 2.48, -7.7, -3.2, -0.1], "RPBE": [1.65, 1.65, 1.1, 4.0, 6.1], "log10_prefactor": 18.6}, {"step": "Zr(N(CH3)2)* → Zr* + N(CH3)2*", "rev-vdW-DF2": [-0.05, 0.97, 1.9, 3.6, 4.9], "r²SCAN+rVV10": [-0.09, 1.06, 0.9, 2.9, 4.2], "optB88-vdW": [-0.04, 0.96, 2.0, 3.7, 4.9], "RPBE": [0.25, 1.26, -1.2, 1.1, 2.7], "bonds_at_the_saddle": "Zr–C 3.46 Å", "log10_prefactor": 12.2}, {"step": "2 H* → H2*", "times": "13/2", "note": "Its top is the highest of several saddles.", "rev-vdW-DF2": [0.5, 1.0, 2.9, 4.7, 6.0], "r²SCAN+rVV10": [0.6, 1.1, 1.8, 3.8, 5.2], "optB88-vdW": [0.48, 1.07, 2.1, 4.1, 5.5], "RPBE": [0.38, 2.6, 4.5, 5.8], "bonds_at_the_saddle": "H–H 1.08 Å", "log10_prefactor": 13.5}, {"step": "H2* → H2(g)", "times": "13/2", "rev-vdW-DF2": [0.06, 0.06, 11.4, 11.4, 11.3], "r²SCAN+rVV10": [0.05, 0.05, 11.5, 11.4, 11.4], "optB88-vdW": [0.07, 0.07, 11.3, 11.3, 11.2], "RPBE": [-0.01, 0.0, 12.1, 11.9, 11.8], "log10_prefactor": 11.9}, {"step": "Zr* → Zr(s)", "reaction_energy_eV": {"rev-vdW-DF2": -0.55, "r²SCAN+rVV10": -0.43, "optB88-vdW": -0.56, "RPBE": -0.34}}, {"step": "1/3 Zr(s) + Al* → 1/3 ZrAl3(s)", "times": "3", "reaction_energy_eV": {"rev-vdW-DF2": -0.68, "r²SCAN+rVV10": -0.76, "optB88-vdW": -0.66, "RPBE": -0.64}}]}]}, "competing_reactions": {"fastest_steps_of_each_reactant_and_ligand": {"Zr(N(CH3)2)4*": [{"step": "Zr(N(CH3)2)4* → Zr(N(CH3)2)3* + N(CH3)2*", "values": "as above"}, {"step": "Zr(N(CH3)2)4* → Zr(CH3NCH2)(N(CH3)2)3* + H*", "rev-vdW-DF2": [-0.27, 0.78, 6.2, 7.4, 8.2], "r²SCAN+rVV10": [-0.31, 0.86, 5.3, 6.7, 7.6], "optB88-vdW": [-0.25, 0.83, 5.7, 7.0, 7.9], "RPBE": [-0.15, 0.92, 4.7, 6.2, 7.2], "bonds_at_the_saddle": "C–H 1.61 Å", "log10_prefactor": 14.3}, {"step": "Zr(N(CH3)2)4* + H* → Zr(N(CH3)2)3* + HN(CH3)2*", "rev-vdW-DF2": [-0.47, 1.24, 0.7, 2.9, 4.5], "r²SCAN+rVV10": [-0.53, 1.3, 0.1, 2.4, 4.1], "optB88-vdW": [-0.34, 1.36, -0.6, 1.9, 3.6], "RPBE": [-0.83, 1.3, 0.0, 2.4, 4.0], "bonds_at_the_saddle": "Zr–N 4.00 Å, N–H 1.51 Å", "log10_prefactor": 13.8}, {"step": "Zr(N(CH3)2)4* → Zr(N(CH3)2)4(g)", "rev-vdW-DF2": [2.56, 2.56, -2.6, 1.9, 5.0], "r²SCAN+rVV10": [2.82, 2.82, -5.3, -0.3, 3.2], "optB88-vdW": [2.67, 2.67, -3.8, 0.9, 4.2], "RPBE": [0.17, 0.17, 13.0, 13.1, 13.1], "log10_prefactor": 24.5}], "AlH3(N(CH3)3)*": [{"step": "AlH3(N(CH3)3)* → AlH2(N(CH3)3)* + H*", "values": "as above"}, {"step": "AlH3(N(CH3)3)* → AlH3* + N(CH3)3*", "rev-vdW-DF2": [-0.21, 0.71, 6.0, 7.2, 8.1], "r²SCAN+rVV10": [-0.21, 0.83, 4.6, 6.1, 7.1], "optB88-vdW": [-0.23, 0.71, 6.0, 7.2, 8.1], "RPBE": [-0.22, 0.58, 7.3, 8.3, 9.0], "bonds_at_the_saddle": "Al–N 3.17 Å", "log10_prefactor": 13.4}, {"step": "AlH3(N(CH3)3)* → AlH3(N(CH3)3)(g)", "rev-vdW-DF2": [1.72, 1.72, -0.4, 2.8, 4.9], "r²SCAN+rVV10": [1.93, 1.93, -2.5, 1.0, 3.4], "optB88-vdW": [1.66, 1.66, 0.4, 3.4, 5.4], "RPBE": [0.9, 0.9, 8.4, 10.0, 11.0], "log10_prefactor": 17.9}], "N(CH3)2*": [{"step": "N(CH3)2* → CH3NCH2* + H*", "rev-vdW-DF2": [0.98, 1.55, -1.7, 1.0, 2.8], "r²SCAN+rVV10": [1.07, 1.67, -3.0, -0.1, 1.9], "optB88-vdW": [0.95, 1.49, -1.1, 1.4, 3.3], "RPBE": [1.18, 1.46, -0.7, 1.8, 3.5], "bonds_at_the_saddle": "C–H 2.05 Å", "log10_prefactor": 14.6}, {"step": "N(CH3)2* → CH3N* + CH3*", "rev-vdW-DF2": [-0.1, 2.13, -7.3, -3.5, -0.8], "r²SCAN+rVV10": [-0.07, 2.31, -9.1, -5.0, -2.1], "optB88-vdW": [-0.21, 2.08, -6.7, -3.0, -0.4], "RPBE": [-0.07, 2.15, -7.4, -3.6, -0.9], "bonds_at_the_saddle": "N–C 2.25 Å", "log10_prefactor": 15.3}], "N(CH3)3*": [{"step": "N(CH3)3* → N(CH3)3(g)", "values": "as above"}, {"step": "N(CH3)3* → CH3N(CH2)CH3* + H*", "rev-vdW-DF2": [-0.19, 1.46, -1.1, 1.3, 3.0], "r²SCAN+rVV10": [-0.2, 1.53, -1.9, 0.6, 2.4], "optB88-vdW": [-0.21, 1.51, -1.6, 0.9, 2.7], "RPBE": [-0.05, 1.56, -2.2, 0.4, 2.3], "bonds_at_the_saddle": "C–H 1.52 Å", "log10_prefactor": 14.1}]}, "the_precursor_alone": {"about": "One dose and purge of the precursor on the clean face at 400 °C, in rev-vdW-DF2's simulation.", "gases_given_off_less_taken_up_per_nm2": {"CH3NCH2(g)": 830, "H2(g)": 430, "Zr(N(CH3)2)4(g)": -210, "C2H2(g)": 6.2, "HCN(g)": 0.65, "C2H4(g)": 0.25, "HN(CH3)2(g)": 0.11}, "left_on_each_nm2": {"N*": 7.1, "Zr*": 1.2, "C*": 0.89, "C2*": 0.54}, "one_of_its_routes": "Zr(N(CH3)2)4(g) → Zr(s) + 4 CH3NCH2(g) + 2 H2(g)", "steps": [{"step": "Zr(N(CH3)2)4(g) → Zr(N(CH3)2)4*", "values": "as above"}, {"step": "Zr(N(CH3)2)4* → Zr(N(CH3)2)3* + N(CH3)2*", "values": "as above"}, {"step": "Zr(N(CH3)2)3* → Zr(N(CH3)2)2* + N(CH3)2*", "values": "as above"}, {"step": "Zr(N(CH3)2)2* → Zr(CH3NCH2)(N(CH3)2)* + H*", "values": "as above"}, {"step": "Zr(CH3NCH2)(N(CH3)2)* → Zr(N(CH3)2)* + CH3NCH2*", "rev-vdW-DF2": [0.96, 1.47, -1.5, 1.3, 3.2], "r²SCAN+rVV10": [1.08, 1.62, -3.0, 0.0, 2.1], "optB88-vdW": [0.91, 1.38, -0.5, 2.1, 3.9], "RPBE": [0.66, 1.01, 3.5, 5.4, 6.7], "bonds_at_the_saddle": "Zr–N 3.49 Å", "log10_prefactor": 14.2}, {"step": "Zr(N(CH3)2)* → Zr* + N(CH3)2*", "values": "as above"}, {"step": "N(CH3)2* → CH3NCH2* + H*", "times": "3", "values": "as above"}, {"step": "CH3NCH2* → CH3NCH2(g)", "times": "4", "rev-vdW-DF2": [1.59, 1.59, 1.7, 4.6, 6.5], "r²SCAN+rVV10": [1.68, 1.68, 0.8, 3.8, 5.9], "optB88-vdW": [1.64, 1.64, 1.2, 4.1, 6.2], "RPBE": [0.67, 0.67, 11.6, 12.7, 13.1], "log10_prefactor": 18.6}, {"step": "2 H* → H2*", "times": "2", "values": "as above"}, {"step": "H2* → H2(g)", "times": "2", "values": "as above"}, {"step": "Zr* → Zr(s)", "values": "as above"}]}, "by_thermodynamics": {"about": "Each reactant's most favourable overall reaction by itself or with the film, whatever its rate, among the calculated solids and this network's gases, by rev-vdW-DF2's free energy at 300 °C.", "Zr(N(CH3)2)4": {"reaction": "40/13 ZrAl3(s) + Zr(N(CH3)2)4(g) → 17/13 Al4C3(s) + 4 AlN(s) + 53/13 ZrC(s) + 12 H2(g)", "electronic energy, and free energy at 200, 300 and 400 °C with each gas at 1 bar, in eV": {"rev-vdW-DF2": [-10.34, -18.18, -19.25, -20.35], "r²SCAN+rVV10": [-10.88, -18.72, -19.79, -20.89], "optB88-vdW": [-12.06, -19.9, -20.97, -22.07], "RPBE": [-5.48, -13.32, -14.39, -15.49]}, "agreement": "The functionals agree on the sign at 300 °C, where they differ by up to 6.58 eV, or 35% of its mean size."}, "AlH3(N(CH3)3)": {"reaction": "12/13 ZrAl3(s) + AlH3(N(CH3)3)(g) → 9/13 Al4C3(s) + AlN(s) + 12/13 ZrC(s) + 6 H2(g)", "electronic energy, and free energy at 200, 300 and 400 °C with each gas at 1 bar, in eV": {"rev-vdW-DF2": [-2.7, -6.27, -6.79, -7.33], "r²SCAN+rVV10": [-2.85, -6.42, -6.94, -7.49], "optB88-vdW": [-3.21, -6.78, -7.3, -7.84], "RPBE": [-1.3, -4.87, -5.4, -5.94]}, "agreement": "The functionals agree on the sign at 300 °C, where they differ by up to 1.90 eV, or 29% of its mean size."}}, "decomposition_in_the_gas": {"method": "Single points in Gaussian bases in our DFT code, on PBE0-D3(BJ) structures, for the single steps that a search with the learned potential OrbMol-v2 found likeliest. Saddles have transition-state theory's rates, and bonds that break without one a ceiling, from rejoining at every collision. The rates are for 10 Pa of the vapour in 100 Pa of N2, and are forward ones alone, so less is lost where the products rejoin. Surfaces, chains and routes of several steps aren't counted, and can be far faster. Against 5 measured rates of silanes' and aluminium alkyls' eliminations at high pressure, the rates were off by a mean factor of 18.1 in ωB97M-V, 19.8 in PBE0-D3(BJ) and 86.0 in r²SCAN-D4. As free-energy barriers, in ωB97M-V, 8 differences between them of over 0.2 eV (0.68 on average) were 29% off, and 100% had the right sign. So ωB97M-V missed our pass mark (tenfold, with differences under 50% off and 85% right in sign). No transition metal's rate was checked, nor the slowing at low pressure. These rates aren't in the simulation.", "Zr(N(CH3)2)4": {"fastest_at_400_°C": "Zr(N(CH3)2)4 → Zr(CH3NCH2)(N(CH3)2)2 + HN(CH3)2", "log10 of the calculated channels' forward rate per second at 200, 300 and 400 °C": {"ωB97M-V": [-5.9, -2.2, 0.6], "PBE0-D3(BJ)": [-6.7, -2.3, 0.8], "r²SCAN-D4": [-6.7, -2.6, 0.5], "ωB97M(2)": [-6.3, -2.5, 0.5]}}, "AlH3(N(CH3)3)": {"fastest_at_400_°C": "AlH3(N(CH3)3) → AlH3 + N(CH3)3", "log10 of a ceiling on the calculated channels' forward rate per second at 200, 300 and 400 °C": {"ωB97M-V": [2.3, 4.2, 5.3], "PBE0-D3(BJ)": [2.3, 4.2, 5.3], "r²SCAN-D4": [2.0, 4.1, 5.2], "ωB97M(2)": [2.2, 4.2, 5.3], "CCSD(T)": [2.1, 4.1, 5.3]}}}}, "simulated_growth": {"about": "Simulated every 25 °C. Growth is the metal's atoms a nm² in the last cycle, and counts from 0.15. It's unlimited, as in chemical vapour deposition, if it's over 30 or if a dose of the precursor by itself still deposits over a quarter as much after 200 to 1,900 s of it, on the shared steps, which lack any traps or routes that this cycle's add. That deposit may then still be changing, by tenfold or more. What one reactant deposits otherwise is named at about that share, and etching is a net loss of the metal. Such rates assume an endless supply of gas. Self-limited growth needn't be saturated, since the cycle may clear the residues that stop a reactant by itself. A window is where growth is self-limited, the metal's share of the deposit is within 9 at.% of the film's, the precursor doesn't go on depositing with its residues, and no foreign solid is named. One is named only if it's favoured at the end of every dose (in unlimited growth, of the precursor's), among the elements and the incomplete set of compounds, nearly all binary, that were calculated. The face also has to hold over one atom a nm² of each of its foreign elements, even if only in whole ligands, so a solid may be favoured within a window too. Of several, the one that gains most for each of its atoms is named, though another may be more stable. Where the cycles swing, and no solid passes that test in all of them, one that passes it in over half of them is named. All four functionals put every checked deposition from a halide, a carbonyl or RuO4 too far uphill, by about half of its enthalpy's mean size, so a lack of growth, or etching, may be false even where they agree.", "doubt": "Any metal from the precursor by itself grows at this compound face's rates, though it would soon cover the face, so such growth may be false. The precursor's carbon has no sink in the model's main runs, so any that stays shuts the face, and limits the growth by assumption. A lack of deposition by the precursor alone, or a window's upper end, is therefore no sign that it's stable. In the other limit, if its carbon can also become graphite with no barrier, which may be too easy, the precursor alone first goes on depositing at 225 °C in rev-vdW-DF2. Only bare C atoms and chains become graphite, so any other fragments can jam the face, and delay that by over 100 K. No calculated solid limits how fast AlH3 can leave, so that volatility is assumed. In rev-vdW-DF2 the equations couldn't be integrated at some temperatures up to 400 °C, which count as giving no growth. At 200 to 325 °C in rev-vdW-DF2; 250 to 300 °C in r²SCAN+rVV10; 200 to 250 and 300 °C in optB88-vdW the cycles don't settle, but swing, and their mean is given. Such swings need the model's uniform layer, and may not be real. In rev-vdW-DF2 at 275 to 350 °C a dose converts or removes nearly all of the main solid in the one layer within reach, so with a deeper reach it might go on. Near or below the simulated amounts of N*, DFT's layers rebuild the face or react, so their saturation is unsure, and a real face may go on reacting.", "rev-vdW-DF2": {"°C": [100, 150, 200, 250, 300, 350], "Zr in a cycle": [0.044, 0.36, 0.11, 1.1, 12, 180], "Al in a cycle": [11000, 160000, 41000, 100000, 32000, 450000], "Zr from the precursor alone, with no sink for its carbon": [0, 0, 0.046, 0.068, 1.1, 6.4], "the same if its residues can form solids": [0, 0, 0.059, 0.17, 17, 170], "Zr from the precursor alone, if its residues can form solids, and its carbon graphite, with no barrier": [0, 0, 0.09, 0.83, 21, 200], "atoms from AlH3(N(CH3)3) alone, in one dose after a long exposure of the clean face": [12000, 170000, 1100000, 0.4, 11000000, 11000000], "still_changing_in_the_last_cycle": "175 °C", "where_the_layer_swings_from_cycle_to_cycle_so_that_the_last_ones'_mean_is_given": "200 to 325 °C", "C left in broken ligands by its first dose": [1.9, 1.9, 1.7, 5.1, 5.5, 5.5]}, "r²SCAN+rVV10": {"°C": [100, 150, 200, 250, 300, 350, 400], "Zr in a cycle": [0, 0.056, 0.27, 0.2, 1.3, 15, 130], "Al in a cycle": [450, 12000, 140000, 27000, 31000, 2400000, 1100000], "Zr from the precursor alone, with no sink for its carbon": [0, 0, 0, 0.072, 0.12, 0.074, 1.6], "the same if its residues can form solids": [0, 0, 0, 0.09, 0.32, 3.9, 130], "Zr from the precursor alone, if its residues can form solids, and its carbon graphite, with no barrier": [0, 0, 0, 0.1, 0.25, 15, 130], "atoms from AlH3(N(CH3)3) alone, in one dose after a long exposure of the clean face": [490, 13000, 150000, 700000, 0.12, 9600000, 11000000], "still_changing_in_the_last_cycle": "75 and 225 °C", "where_the_layer_swings_from_cycle_to_cycle_so_that_the_last_ones'_mean_is_given": "250 to 300 °C", "C left in broken ligands by its first dose": [0.18, 2.0, 2.5, 2.1, 5.2, 5.7, 5.5]}, "optB88-vdW": {"°C": [100, 150, 200, 250, 300, 350, 400], "Zr in a cycle": [0.31, 0.64, 0.047, 0.66, 30, 610, 1000], "Al in a cycle": [530, 10000, 1400, 1000, 8200, 160000, 120000], "Zr from the precursor alone, with no sink for its carbon": [0, 0, 0.039, 0.44, 7.5, 1.2, 5.5], "the same if its residues can form solids": [0, 0, 0.058, 0.72, 120, 520, 1200], "Zr from the precursor alone, if its residues can form solids, and its carbon graphite, with no barrier": [0, 0, 0.077, 6.7, 130, 750, 2900], "atoms from AlH3(N(CH3)3) alone, in one dose after a long exposure of the clean face": [570, 10000, 98000, 500000, 0, 40000, 10000000], "still_changing_in_the_last_cycle": "175 °C", "where_the_layer_swings_from_cycle_to_cycle_so_that_the_last_ones'_mean_is_given": "200 to 250 and 300 °C", "C left in broken ligands by its first dose": [1.5, 1.5, 2.8, 5.1, 5.0, 5.5, 2.4]}, "RPBE": {"°C": [100, 150, 200, 250, 300, 350, 400], "Zr in a cycle": [0, 0, 0, 0, 0, 0, 0], "Al in a cycle": [300, 5400, 50000, 300000, 1200000, 3200000, 5900000], "Zr from the precursor alone, with no sink for its carbon": [0, 0, 0, 0, 0, 0, 0], "Zr from the precursor alone, if its residues can form solids, and its carbon graphite, with no barrier": [0, 0, 0, 0, 0, 0, 0], "atoms from AlH3(N(CH3)3) alone, in one dose after a long exposure of the clean face": [300, 5400, 50000, 300000, 1200000, 3200000, 5900000], "C left in broken ligands by its first dose": [0, 0, 0, 0, 0, 0, 0]}, "rev-vdW-DF2, if every adsorbate crowds every other": {"50 °C": "the cycles deposit an excess of the co-reactant's metal; the co-reactant by itself, from the clean face, goes on depositing its own metal", "75 °C": "the cycles deposit an excess of the co-reactant's metal, off the film's composition, with solid AlN favoured; the co-reactant by itself, from the clean face, goes on depositing its own metal", "100 °C": "the cycles deposit an excess of the co-reactant's metal, off the film's composition, with solid Al4C3 favoured; the co-reactant by itself, from the clean face, goes on depositing its own metal", "125 to 200 °C": "the cycles deposit an excess of the co-reactant's metal, off the film's composition; the co-reactant by itself, from the clean face, goes on depositing its own metal", "225 to 250 °C": "the cycles deposit an excess of the co-reactant's metal, off the film's composition, with solid AlN favoured; the co-reactant by itself, from the clean face, goes on depositing its own metal", "275 °C": "unlimited growth, off the film's composition, with solid AlN favoured; the co-reactant by itself, from the clean face, goes on depositing its own metal", "300 °C": "unlimited growth, off the film's composition, with solid AlN favoured; the co-reactant by itself, from the clean face, goes on depositing its own metal; the precursor by itself deposits more if its residues can form ZrC", "325 °C": "unlimited growth, off the film's composition, with solid ZrN favoured; the co-reactant by itself, from the clean face, goes on depositing its own metal; the precursor by itself deposits more if its residues can form ZrC", "350 to 400 °C": "unlimited growth, off the film's composition, with solid ZrN favoured; a dose converts or removes nearly all of the main solid within reach, so the amounts may depend on that assumed depth; the co-reactant by itself, from the clean face, goes on depositing its own metal; the precursor by itself deposits more if its residues can form ZrC", "425 to 475 °C": "unlimited growth, off the film's composition, with solid ZrN favoured; a dose converts or removes nearly all of the main solid within reach, so the amounts may depend on that assumed depth; the co-reactant by itself, from the clean face, goes on depositing its own metal; the precursor by itself deposits more if its residues can form ZrN", "500 to 525 °C": "unlimited growth, off the film's composition, with solid ZrN favoured; a dose converts or removes nearly all of the main solid within reach, so the amounts may depend on that assumed depth; the co-reactant by itself, from the clean face, goes on depositing its own metal; the precursor by itself deposits more if its residues can form ZrC", "550 to 650 °C": "unlimited growth, off the film's composition, with solid ZrN favoured; the co-reactant by itself, from the clean face, goes on depositing its own metal; the precursor by itself deposits more if its residues can form Zr3N4"}}, "one_simulated_cycle": {"about": "Cycle 100 of rev-vdW-DF2's simulation at 150 °C, on each nm². Only the largest amounts are given.", "doses": [{"dose": "Zr(N(CH3)2)4", "gases_given_off_less_taken_up": {"Zr(N(CH3)2)4(g)": -1.0, "CH3NCH2(g)": 0.009}, "left_after_its_purge": {"Al*": 9.7, "Al(N(CH3)2)*": 1.6, "Zr(CH3NCH2)(N(CH3)2)*": 1.5, "AlH(N(CH3)2)*": 1.5, "N(CH3)2*": 0.82, "CH2*": 0.41}, "change_in_solids": {"Al(s)": -2.7}}, {"dose": "AlH3(N(CH3)3)", "gases_given_off_less_taken_up": {"H2(g)": 230000, "AlH3(N(CH3)3)(g)": -160000, "N(CH3)3(g)": 160000, "AlH2(N(CH3)2)(g)": 1.4, "Zr(N(CH3)2)4(g)": 0.68, "AlH3(g)": 0.071}, "left_after_its_purge": {"Al*": 9.7, "N(CH3)2*": 1.5, "Zr(CH3NCH2)(N(CH3)2)*": 0.46, "CH2*": 0.42, "AlH(N(CH3)2)*": 0.31, "NH*": 0.29}, "change_in_solids": {"Al(s)": 160000, "ZrAl3(s)": 0.36}}]}, "simulated_window_up_to_400_°C": {"rev-vdW-DF2": "none", "r²SCAN+rVV10": "none", "optB88-vdW": "none", "RPBE": "none", "agreement": "No functional has one.", "rev-vdW-DF2, if every adsorbate crowds every other": "none"}}